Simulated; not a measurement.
{"film": "amorphous SiOCN with 11% H", "gas": "NH₃", "bond": "Si–O", "reaction": "Si–O + NH₃ → Si–NH₂ + H–O", "method": "Plane-wave PAW DFT in VASP 6.6.1, at Γ, in fixed periodic cells with one molecule and no spin. The learned potential PET-MAD, with D3(BJ), proposed paths from each bond's roomiest sides, chose the bonds that DFT repeats, and chose the optimiser's steps. r²SCAN+rVV10 converged every minimum and saddle on its own forces at 400 eV, and relaxed down both sides of each saddle. Vibrations, and the energies that an outcome or a doubt quotes, are also at those settings. The other energies are single points at those structures, at 600 eV and with harder PAW datasets for most non-metals, in r²SCAN+rVV10, r²SCAN, rev-vdW-DF2 and PBE0-D3(BJ), of which the last three may prefer other structures. The top and the products were also tried as a triplet and with opposed spins, in r²SCAN+rVV10.", "cells": "The film is modelled by 5 periodic cells, with no surface, which were chosen from 12 for a low energy and a wide gap. Each was built from chosen groups, with no dangling bond, by Wooten, Winer and Weaire's bond switching on our own rough springs, at a chosen 2.25 g/cm³, so its chemistry is assumed, and a deposited film has more defects. The learned potential PET-MAD-S 1.6 then relaxed each, with or without a brief anneal, and kept whichever of 40 or more local disturbances lowered it, and r²SCAN+rVV10 relaxed it to zero stress. This record uses 3 of them, with their atoms relaxed again in VASP.", "atoms_in_a_cell": {"Si": 40, "O": 40, "N": 18, "C": 10, "H": 14}, "check_against_measurements": "These reactions missed our check against the literature, which is thin, and covers only H₂O and H₂ at Si–O, Ge–O, Si–Si and Si–N. With zero-point energies, r²SCAN+rVV10's lowest energies of reaction were 0.5 to 1.6 eV under four measured enthalpies, in silica, a sodium silicate and amorphous silicon, with one sign right. That mean error of 1.1 eV, or 530% of their size, misses both our first mark of 35% and the looser 0.3 eV that replaced it. Looking afterwards, we found each measured value between our lowest and typical ones, so these quickly made cells' most strained bonds are probably weaker than those that such measurements see. Only two of three measured orders were right, as H₂ came out harder to free from silicon than from its nitride. Two barriers met their mark of 25% on average, which says little: H₂'s release from silicon was 36% too high, and SiO₂'s typical barrier for H₂O matched a value that a model only extrapolates from the growth of cracks.", "known_errors": "In 14 such reactions of small molecules, all four functionals put the top too low against CCSD(T), by 0.16 to 0.23 eV on average (12 to 18%). So their agreement doesn't bound the error, and a rate may be 10³ to 10⁴ times too high at 25 °C, though tunnelling would raise the true one. Their energies of reaction were 0.03 to 0.05 eV off (4 to 8%). At 26 bonds in films, none of them a sulphide or selenide, our second DFT code agreed in r²SCAN+rVV10 to about 0.01 eV (1 to 2%). So did a 2×2×2 mesh, but for In₂O₃ and silicon's Si–Si, where it was 0.05 to 0.08 eV higher (3 to 13%). The search can miss the molecule's lowest pose near a bond, which leaves a barrier too low. The rest is by the learned potential. In a cell twice as wide, tops moved by 0.05 eV on average (3%) and products by 0.08 eV (13%), mostly down. The choice of random bonds leaves a typical value unsure by about 0.2 eV (11% of a top, and 27% of an energy of reaction), and a lowest value depends on these cells' few most strained bonds. In eight cases of silicon's compounds with no metal, a search with twice the effort moved no lowest or median top or energy of reaction by over 0.07 eV (7% of their mean size).", "definitions": "The molecule H–Y splits across one of the film's bonds M–X, to give M–Y and X–H. Here M is Si, X is O, and Y is the molecule's N. Energies over the free gas include the strain of making room in a cell of fixed volume, which a surface would spare, and which can outweigh the bonds' own energies in a dense film or for a large molecule. The molecule reacts alone, inside the film. A second molecule, a surface, a charge or a radical can lower the barrier greatly. Other reactions, as where H goes to an atom that isn't bonded to M, weren't searched, and may be easier or end lower. These products too may lie lower once they have moved further apart. The top is the path's highest saddle, and the barrier counts from the lowest minimum found before it, which is usually the intact molecule near the bond or bound to M. Its way through the film to that minimum isn't included, and may be the slower step. The potential also proposed other forms of the molecule and of the products near the path's two ends, and the ways between those and the path weren't followed. The energy of reaction is that of the products' lowest form found. Where the film relaxed lower once the gas was taken away, energies count from that. Rates are for one bond, by harmonic transition-state theory, with no tunnelling or back reaction. Only the molecule, M, X and X's own H vibrate, none more softly than 60 cm⁻¹. A prefactor goes with the barrier as given, and so holds the zero-point term. The rate at 1 bar is the rate once there times the chance that a molecule is there, in equilibrium with an ideal gas, and free energies have each gas at 1 bar. The film needn't last at these temperatures.", "search": "The cells have 240 such bonds. The potential searched 24 at random, and 24 more whose tops or products were their cell's lowest in a quicker look at the rest. At the random ones it found a saddle at 19 and products that didn't last at 5. Those counts aren't DFT's.", "summary_eV": {"the lowest top over the free gas": {"r²SCAN+rVV10": 0.25, "r²SCAN": 0.52, "rev-vdW-DF2": 0.17, "PBE0-D3(BJ)": 0.33}, "the barrier at the bond with the lowest top": {"r²SCAN+rVV10": 0.91, "r²SCAN": 0.95, "rev-vdW-DF2": 0.8, "PBE0-D3(BJ)": 0.98}, "the lowest energy of reaction": {"r²SCAN+rVV10": -0.96, "r²SCAN": -0.72, "rev-vdW-DF2": -0.9, "PBE0-D3(BJ)": -0.91}, "a typical top over the free gas": {"r²SCAN+rVV10": 2.16, "r²SCAN": 2.43, "rev-vdW-DF2": 2.09, "PBE0-D3(BJ)": 2.16, "note": "It's over 3 bonds. M and X stay bonded at 1 of them. "}, "a typical barrier": {"r²SCAN+rVV10": 2.74, "r²SCAN": 2.77, "rev-vdW-DF2": 2.63, "PBE0-D3(BJ)": 2.73, "note": "It's over 3 bonds. M and X stay bonded at 1 of them. "}, "a typical energy of reaction": {"r²SCAN+rVV10": 1.59, "r²SCAN": 1.87, "rev-vdW-DF2": 1.56, "PBE0-D3(BJ)": 1.57, "note": "It's over 3 bonds. M and X stay bonded at 1 of them."}}, "methods_agree_on": {"the sign of the lowest energy of reaction": true, "the sign of a typical energy of reaction": true, "the order of the bonds' tops": true, "the order of their energies of reaction": false}, "bonds": [{"cell": 1, "atoms_M_and_X": [3, 61], "chosen_for": "being typical", "outcome": "The path has one saddle. The barrier counts from another minimum of the molecule's, which lies 1.17 eV under the path's start. M and X stay bonded in the products.", "over_the_free_gas_and_the_bare_film_eV": {"before the top": {"r²SCAN+rVV10": -0.61, "r²SCAN": -0.39, "rev-vdW-DF2": -0.61, "PBE0-D3(BJ)": -0.62}, "top": {"r²SCAN+rVV10": 2.48, "r²SCAN": 2.75, "rev-vdW-DF2": 2.42, "PBE0-D3(BJ)": 2.45}, "products": {"r²SCAN+rVV10": 1.52, "r²SCAN": 1.8, "rev-vdW-DF2": 1.58, "PBE0-D3(BJ)": 1.46}}, "barrier_eV": {"r²SCAN+rVV10": 3.09, "r²SCAN": 3.14, "rev-vdW-DF2": 3.03, "PBE0-D3(BJ)": 3.06}, "r²SCAN+rVV10": {"zero-point_energies_to_add_eV": {"before the top": 0.06, "top": 0.04, "products": 0.11}, "top's_imaginary_wavenumber_with_the_rest_of_the_film_held_per_cm": 292, "bare_film": {"M's_neighbours_Å": "O 1.62, O 1.62, O 1.63, N 1.73", "X's_neighbours_Å": "Si 1.62, Si 1.64", "angles_at_X_from_M_degrees": [120], "distances_Å": {"M–X": 1.62}, "Bader_charges": {"M": 3.21, "X": -1.64}, "gap_at_Γ_eV": {"r²SCAN+rVV10": 4.89, "PBE0-D3(BJ)": 6.67}}, "before the top": {"distances_Å": {"M–X": 1.62, "M–Y": 4.18, "Y–H": 1.02, "X–H": 4.21}, "Bader_charges": {"M": 3.21, "X": -1.64, "Y": -1.2, "H": 0.43}, "Y's_neighbours_Å": "H 1.02, H 1.02, H 1.02", "gap_at_Γ_eV": {"r²SCAN+rVV10": 4.83, "PBE0-D3(BJ)": 6.63}}, "top": {"distances_Å": {"M–X": 1.82, "M–Y": 1.78, "Y–H": 1.69, "X–H": 1.04}, "Bader_charges": {"M": 3.2, "X": -1.56, "Y": -1.61, "H": 0.66}, "gap_at_Γ_eV": {"r²SCAN+rVV10": 4.41, "PBE0-D3(BJ)": 6.22}}, "products": {"distances_Å": {"M–X": 1.83, "M–Y": 1.73, "Y–H": 3.35, "X–H": 0.99}, "Bader_charges": {"M": 3.2, "X": -1.53, "Y": -1.58, "H": 0.67}, "Y's_neighbours_Å": "H 1.01, H 1.01, Si 1.73", "gap_at_Γ_eV": {"r²SCAN+rVV10": 4.62, "PBE0-D3(BJ)": 6.42}}, "atoms_about_M_at_the_top_Å": "Si(M) 0.00 0.00 0.00; O -1.52 0.61 -0.26; O 1.07 -1.25 -0.33; N(Y) -0.42 -0.89 1.48; O(X) 0.54 1.27 1.19; N 0.71 0.94 -1.49; H(H) 0.29 0.57 1.93; H -0.07 -1.83 1.61; H -1.32 -0.78 1.94; Si 2.46 -1.50 0.44; Si 0.07 2.90 1.13; O 2.60 -0.41 1.66; Si 1.87 2.19 -1.30; N -1.67 2.99 0.92; C 1.09 3.51 -0.25; N -2.64 -0.51 3.07; O -0.79 1.37 3.84; N 0.52 3.55 2.64; H -2.48 -1.39 3.57", "rates": {"25 °C": {"log10_prefactor_per_s": 11.8, "log10_rate_once_there_per_s": -40.4, "log10_rate_at_1_bar_per_s": -40.4, "its_range_over_the_methods": [-42.2, -39.4], "free_energy_of_reaction_eV": 2.1}, "400 °C": {"log10_prefactor_per_s": 11.2, "log10_rate_once_there_per_s": -12.0, "log10_rate_at_1_bar_per_s": -14.2, "its_range_over_the_methods": [-16.2, -13.8], "free_energy_of_reaction_eV": 2.73}, "900 °C": {"log10_prefactor_per_s": 10.9, "log10_rate_once_there_per_s": -2.3, "log10_rate_at_1_bar_per_s": -6.0, "its_range_over_the_methods": [-7.2, -5.8], "free_energy_of_reaction_eV": 3.52}}}}, {"cell": 1, "atoms_M_and_X": [19, 75], "chosen_for": "being typical", "outcome": "The path has one saddle. The barrier counts from another minimum of the molecule's, which lies 0.34 eV under the path's start. The products' lowest form is 0.08 eV under the path's own end.", "over_the_free_gas_and_the_bare_film_eV": {"before the top": {"r²SCAN+rVV10": -0.74, "r²SCAN": -0.51, "rev-vdW-DF2": -0.7, "PBE0-D3(BJ)": -0.74}, "top": {"r²SCAN+rVV10": 2.13, "r²SCAN": 2.4, "rev-vdW-DF2": 2.06, "PBE0-D3(BJ)": 2.14}, "products": {"r²SCAN+rVV10": 1.7, "r²SCAN": 1.97, "rev-vdW-DF2": 1.63, "PBE0-D3(BJ)": 1.71}}, "barrier_eV": {"r²SCAN+rVV10": 2.88, "r²SCAN": 2.91, "rev-vdW-DF2": 2.77, "PBE0-D3(BJ)": 2.88}, "r²SCAN+rVV10": {"zero-point_energies_to_add_eV": {"before the top": 0.09, "top": 0.01, "products": 0.11}, "top's_imaginary_wavenumber_with_the_rest_of_the_film_held_per_cm": 444, "bare_film": {"M's_neighbours_Å": "O 1.63, N 1.73, N 1.75, C 1.85", "X's_neighbours_Å": "Si 1.63, Si 1.67", "angles_at_X_from_M_degrees": [114], "distances_Å": {"M–X": 1.63}, "Bader_charges": {"M": 3.05, "X": -1.63}, "gap_at_Γ_eV": {"r²SCAN+rVV10": 4.89, "PBE0-D3(BJ)": 6.67}}, "before the top": {"distances_Å": {"M–X": 1.64, "M–Y": 4.6, "Y–H": 1.02, "X–H": 2.27}, "Bader_charges": {"M": 3.05, "X": -1.63, "Y": -1.23, "H": 0.42}, "Y's_neighbours_Å": "H 1.02, H 1.02, H 1.02", "gap_at_Γ_eV": {"r²SCAN+rVV10": 4.92, "PBE0-D3(BJ)": 6.71}}, "top": {"distances_Å": {"M–X": 2.32, "M–Y": 1.85, "Y–H": 1.23, "X–H": 1.18}, "Bader_charges": {"M": 3.0, "X": -1.51, "Y": -1.53, "H": 0.6}, "gap_at_Γ_eV": {"r²SCAN+rVV10": 4.65, "PBE0-D3(BJ)": 6.44}}, "products": {"distances_Å": {"M–X": 2.96, "M–Y": 1.71, "Y–H": 2.37, "X–H": 0.98}, "Bader_charges": {"M": 3.03, "X": -1.48, "Y": -1.69, "H": 0.65}, "Y's_neighbours_Å": "H 1.01, H 1.01, Si 1.71", "gap_at_Γ_eV": {"r²SCAN+rVV10": 4.76, "PBE0-D3(BJ)": 6.59}}, "atoms_about_M_at_the_top_Å": "Si(M) 0.00 0.00 0.00; N -0.63 -0.28 -1.62; N 0.88 -1.38 0.68; N(Y) 0.93 1.47 0.63; C -1.53 -0.06 1.09; H(H) 1.53 1.46 -0.44; O(X) 1.51 0.93 -1.49; H 1.38 1.32 1.53; H 0.43 2.35 0.67; Si -2.33 -0.69 -1.68; Si 0.22 -2.07 2.11; Si 0.42 -1.14 -2.73; Si -0.98 0.24 2.82; H -1.12 2.80 -0.27; C 2.08 -1.73 -1.83; Si 2.84 0.02 -1.64; O -0.29 1.70 2.93; O 3.61 0.19 -0.20; H 2.41 0.09 2.75; O 0.87 -0.22 -4.01; C 3.42 0.95 -3.18; H 3.53 1.97 -2.79; Si 1.97 0.95 -4.41", "rates": {"25 °C": {"log10_prefactor_per_s": 13.1, "log10_rate_once_there_per_s": -35.5, "log10_rate_at_1_bar_per_s": -35.5, "its_range_over_the_methods": [-36.3, -33.6], "free_energy_of_reaction_eV": 2.28}, "400 °C": {"log10_prefactor_per_s": 12.2, "log10_rate_once_there_per_s": -9.3, "log10_rate_at_1_bar_per_s": -11.4, "its_range_over_the_methods": [-13.4, -10.9], "free_energy_of_reaction_eV": 2.9}, "900 °C": {"log10_prefactor_per_s": 11.9, "log10_rate_once_there_per_s": -0.5, "log10_rate_at_1_bar_per_s": -4.4, "its_range_over_the_methods": [-5.6, -4.1], "free_energy_of_reaction_eV": 3.69}}}}, {"cell": 1, "atoms_M_and_X": [34, 59], "chosen_for": "being typical", "outcome": "The path has one saddle.", "over_the_free_gas_and_the_bare_film_eV": {"before the top": {"r²SCAN+rVV10": -0.37, "r²SCAN": -0.11, "rev-vdW-DF2": -0.29, "PBE0-D3(BJ)": -0.37}, "top": {"r²SCAN+rVV10": 1.87, "r²SCAN": 2.15, "rev-vdW-DF2": 1.8, "PBE0-D3(BJ)": 1.88}, "products": {"r²SCAN+rVV10": 1.56, "r²SCAN": 1.83, "rev-vdW-DF2": 1.48, "PBE0-D3(BJ)": 1.55}}, "barrier_eV": {"r²SCAN+rVV10": 2.24, "r²SCAN": 2.26, "rev-vdW-DF2": 2.08, "PBE0-D3(BJ)": 2.25}, "r²SCAN+rVV10": {"zero-point_energies_to_add_eV": {"before the top": 0.17, "top": 0.0, "products": 0.09}, "top's_imaginary_wavenumber_with_the_rest_of_the_film_held_per_cm": 402, "bare_film": {"M's_neighbours_Å": "O 1.60, O 1.62, O 1.64, O 1.64", "X's_neighbours_Å": "Si 1.64, Si 1.64", "angles_at_X_from_M_degrees": [114], "distances_Å": {"M–X": 1.64}, "Bader_charges": {"M": 3.25, "X": -1.63}, "gap_at_Γ_eV": {"r²SCAN+rVV10": 4.89, "PBE0-D3(BJ)": 6.67}}, "before the top": {"distances_Å": {"M–X": 1.67, "M–Y": 1.97, "Y–H": 1.02, "X–H": 2.56}, "Bader_charges": {"M": 3.26, "X": -1.63, "Y": -1.35, "H": 0.44}, "Y's_neighbours_Å": "H 1.02, H 1.02, H 1.02, Si 1.97", "gap_at_Γ_eV": {"r²SCAN+rVV10": 4.86, "PBE0-D3(BJ)": 6.64}}, "top": {"distances_Å": {"M–X": 2.56, "M–Y": 1.8, "Y–H": 1.26, "X–H": 1.15}, "Bader_charges": {"M": 3.21, "X": -1.54, "Y": -1.57, "H": 0.62}, "gap_at_Γ_eV": {"r²SCAN+rVV10": 4.91, "PBE0-D3(BJ)": 6.69}}, "products": {"distances_Å": {"M–X": 3.24, "M–Y": 1.73, "Y–H": 1.52, "X–H": 1.01}, "Bader_charges": {"M": 3.22, "X": -1.51, "Y": -1.62, "H": 0.65}, "Y's_neighbours_Å": "H 1.01, H 1.02, Si 1.73", "gap_at_Γ_eV": {"r²SCAN+rVV10": 4.86, "PBE0-D3(BJ)": 6.65}}, "atoms_about_M_at_the_top_Å": "Si(M) 0.00 0.00 0.00; O -0.68 -1.04 -1.01; O -0.03 1.64 0.14; O 1.55 -0.23 -0.54; N(Y) -1.11 -0.44 1.34; H(H) -0.12 -0.74 2.06; H -1.82 -1.12 1.07; H -1.55 0.34 1.83; O(X) 1.02 -0.71 2.24; N 2.39 1.67 1.40; Si 2.42 0.01 2.20; O 3.46 -0.96 1.39; O -2.01 1.87 2.73; N 3.06 0.05 3.79; H 2.48 0.61 4.43", "rates": {"25 °C": {"log10_prefactor_per_s": 15.6, "log10_rate_once_there_per_s": -22.3, "log10_rate_at_1_bar_per_s": -26.6, "its_range_over_the_methods": [-31.2, -25.3], "free_energy_of_reaction_eV": 2.11}, "400 °C": {"log10_prefactor_per_s": 14.2, "log10_rate_once_there_per_s": -2.5, "log10_rate_at_1_bar_per_s": -9.2, "its_range_over_the_methods": [-11.2, -8.6], "free_energy_of_reaction_eV": 2.73}, "900 °C": {"log10_prefactor_per_s": 13.8, "log10_rate_once_there_per_s": 4.2, "log10_rate_at_1_bar_per_s": -3.1, "its_range_over_the_methods": [-4.2, -2.7], "free_energy_of_reaction_eV": 3.52}}}}, {"cell": 2, "atoms_M_and_X": [2, 62], "chosen_for": "a low top and low products", "outcome": "The path has one saddle. The barrier counts from another minimum of the molecule's, which lies 0.13 eV under the path's start. The products' lowest form is 0.08 eV under the path's own end.", "over_the_free_gas_and_the_bare_film_eV": {"before the top": {"r²SCAN+rVV10": -0.65, "r²SCAN": -0.43, "rev-vdW-DF2": -0.63, "PBE0-D3(BJ)": -0.64}, "top": {"r²SCAN+rVV10": 0.25, "r²SCAN": 0.52, "rev-vdW-DF2": 0.17, "PBE0-D3(BJ)": 0.33}, "products": {"r²SCAN+rVV10": -0.96, "r²SCAN": -0.72, "rev-vdW-DF2": -0.9, "PBE0-D3(BJ)": -0.91}}, "barrier_eV": {"r²SCAN+rVV10": 0.91, "r²SCAN": 0.95, "rev-vdW-DF2": 0.8, "PBE0-D3(BJ)": 0.98}, "r²SCAN+rVV10": {"zero-point_energies_to_add_eV": {"before the top": 0.05, "top": 0.09, "products": 0.06}, "top's_imaginary_wavenumber_with_the_rest_of_the_film_held_per_cm": 105, "bare_film": {"M's_neighbours_Å": "O 1.62, O 1.65, N 1.69, N 1.75", "X's_neighbours_Å": "Si 1.62, Si 1.65", "angles_at_X_from_M_degrees": [134], "distances_Å": {"M–X": 1.65}, "Bader_charges": {"M": 3.18, "X": -1.63}, "gap_at_Γ_eV": {"r²SCAN+rVV10": 4.34, "PBE0-D3(BJ)": 6.04}}, "before the top": {"distances_Å": {"M–X": 1.65, "M–Y": 3.93, "Y–H": 1.02, "X–H": 5.49}, "Bader_charges": {"M": 3.18, "X": -1.63, "Y": -1.21, "H": 0.41}, "Y's_neighbours_Å": "H 1.02, H 1.02, H 1.02", "gap_at_Γ_eV": {"r²SCAN+rVV10": 4.34, "PBE0-D3(BJ)": 6.04}}, "top": {"distances_Å": {"M–X": 2.63, "M–Y": 1.84, "Y–H": 1.09, "X–H": 1.65}, "Bader_charges": {"M": 3.13, "X": -1.55, "Y": -1.52, "H": 0.57}, "gap_at_Γ_eV": {"r²SCAN+rVV10": 4.31, "PBE0-D3(BJ)": 6.19}}, "products": {"distances_Å": {"M–X": 3.04, "M–Y": 1.69, "Y–H": 3.99, "X–H": 0.97}, "Bader_charges": {"M": 3.16, "X": -1.47, "Y": -1.67, "H": 0.66}, "Y's_neighbours_Å": "H 1.01, H 1.01, Si 1.69", "gap_at_Γ_eV": {"r²SCAN+rVV10": 4.42, "PBE0-D3(BJ)": 6.11}}, "atoms_about_M_at_the_top_Å": "Si(M) 0.00 0.00 0.00; O -1.50 -0.11 -0.58; N 1.14 -1.09 0.68; N 0.71 0.77 -1.37; N(Y) -0.47 0.84 1.57; H(H) -1.05 -0.04 1.87; H 1.48 -1.78 0.02; H -1.08 1.65 1.50; H 0.27 1.02 2.26; O(X) -1.46 -1.60 1.50; O -1.21 -2.65 -1.13; Si -1.90 -2.62 0.40; O 1.95 -0.02 3.08; H -3.50 0.21 1.03; O 0.79 -2.34 3.26; O -3.51 -2.48 0.03; O -1.86 -4.18 0.94", "rates": {"25 °C": {"log10_prefactor_per_s": 10.4, "log10_rate_once_there_per_s": -4.9, "log10_rate_at_1_bar_per_s": -4.9, "its_range_over_the_methods": [-6.1, -3.0], "free_energy_of_reaction_eV": -0.46}, "400 °C": {"log10_prefactor_per_s": 10.2, "log10_rate_once_there_per_s": 3.4, "log10_rate_at_1_bar_per_s": 2.0, "its_range_over_the_methods": [0.0, 2.7], "free_energy_of_reaction_eV": 0.11}, "900 °C": {"log10_prefactor_per_s": 10.1, "log10_rate_once_there_per_s": 6.2, "log10_rate_at_1_bar_per_s": 3.2, "its_range_over_the_methods": [2.0, 3.6], "free_energy_of_reaction_eV": 0.8}}}}, {"cell": 2, "atoms_M_and_X": [5, 75], "chosen_for": "being typical", "no_result": "r²SCAN+rVV10 gave no result here. Other bonds reacted."}, {"cell": 3, "atoms_M_and_X": [27, 55], "chosen_for": "a low top", "outcome": "The path has 2 saddles. The barrier counts from another minimum of the molecule's, which lies 0.28 eV under the path's start. The molecule rests on another atom than M, and the barrier includes its move from there, where it may split more easily.", "over_the_free_gas_and_the_bare_film_eV": {"before the top": {"r²SCAN+rVV10": -0.39, "r²SCAN": -0.11, "rev-vdW-DF2": -0.28, "PBE0-D3(BJ)": -0.42}, "top": {"r²SCAN+rVV10": 0.49, "r²SCAN": 0.76, "rev-vdW-DF2": 0.65, "PBE0-D3(BJ)": 0.45}, "products": {"r²SCAN+rVV10": -0.33, "r²SCAN": -0.07, "rev-vdW-DF2": -0.02, "PBE0-D3(BJ)": -0.44}}, "barrier_eV": {"r²SCAN+rVV10": 0.88, "r²SCAN": 0.87, "rev-vdW-DF2": 0.93, "PBE0-D3(BJ)": 0.87}, "r²SCAN+rVV10": {"zero-point_energies_to_add_eV": {"before the top": 0.16, "top": 0.12, "products": 0.09}, "top's_imaginary_wavenumber_with_the_rest_of_the_film_held_per_cm": 86, "each_step's_start,_saddle_and_end_over_the_path's_start,_at_the_search's_settings,_eV": [[0.0, 0.63, -0.11], [-0.11, 0.36, -0.11]], "bare_film": {"M's_neighbours_Å": "O 1.65, O 1.68, N 1.76, C 1.98", "X's_neighbours_Å": "Si 1.67, Si 1.68", "angles_at_X_from_M_degrees": [153], "distances_Å": {"M–X": 1.68}, "Bader_charges": {"M": 3.04, "X": -1.63}, "gap_at_Γ_eV": {"r²SCAN+rVV10": 4.68, "PBE0-D3(BJ)": 6.46}}, "before the top": {"distances_Å": {"M–X": 1.69, "M–Y": 3.13, "Y–H": 1.02, "X–H": 2.38}, "Bader_charges": {"M": 3.02, "X": -1.64, "Y": -1.37, "H": 0.47}, "Y's_neighbours_Å": "H 1.02, H 1.02, H 1.02, Si 1.95", "other_bonds_changed": {"made": {"Si–N(Y)": 1}}, "gap_at_Γ_eV": {"r²SCAN+rVV10": 4.66, "PBE0-D3(BJ)": 6.44}}, "top": {"distances_Å": {"M–X": 2.41, "M–Y": 1.88, "Y–H": 1.03, "X–H": 2.38}, "Bader_charges": {"M": 3.03, "X": -1.57, "Y": -1.44, "H": 0.51}, "gap_at_Γ_eV": {"r²SCAN+rVV10": 4.56, "PBE0-D3(BJ)": 6.34}}, "products": {"distances_Å": {"M–X": 2.89, "M–Y": 1.69, "Y–H": 2.88, "X–H": 0.97}, "Bader_charges": {"M": 3.04, "X": -1.45, "Y": -1.66, "H": 0.64}, "Y's_neighbours_Å": "H 1.01, H 1.01, Si 1.69", "gap_at_Γ_eV": {"r²SCAN+rVV10": 4.68, "PBE0-D3(BJ)": 6.47}}, "atoms_about_M_at_the_top_Å": "Si(M) 0.00 0.00 0.00; O 1.46 -0.66 0.39; N 0.28 1.07 -1.34; N(Y) -1.52 -1.11 -0.01; C -0.37 0.61 1.82; H -0.33 -0.39 2.29; O(X) -0.05 -1.46 -1.91; H(H) -1.22 -2.09 0.06; H 0.62 1.00 2.12; H -1.97 -1.07 -0.94; H -2.18 -0.88 0.74; Si 1.65 2.09 -1.08; Si 2.93 0.01 0.58; Si -0.07 0.91 -3.10; Si 0.00 -2.79 -2.79; H -2.05 -0.58 -3.51; O -0.59 -4.19 -2.10; O -1.13 -2.65 -4.00; C 1.76 -3.23 -3.36", "rates": {"25 °C": {"log10_prefactor_per_s": 13.4, "log10_rate_once_there_per_s": -1.5, "log10_rate_at_1_bar_per_s": -5.1, "its_range_over_the_methods": [-9.6, -4.4], "free_energy_of_reaction_eV": 0.2}, "400 °C": {"log10_prefactor_per_s": 13.3, "log10_rate_once_there_per_s": 6.7, "log10_rate_at_1_bar_per_s": 0.5, "its_range_over_the_methods": [-1.4, 0.8], "free_energy_of_reaction_eV": 0.78}, "900 °C": {"log10_prefactor_per_s": 13.2, "log10_rate_once_there_per_s": 9.5, "log10_rate_at_1_bar_per_s": 2.6, "its_range_over_the_methods": [1.5, 2.8], "free_energy_of_reaction_eV": 1.5}}}}], "run_times": ["r²SCAN+rVV10 relaxation of the film alone, in VASP, 3 runs (122 atoms): 182 to 243 s each on 16 vCPUs (AMD EPYC, Intel Xeon).", "a search for the reaction's paths with the learned potential PET-MAD and D3(BJ), 3 runs (126 atoms): 4,711 to 5,518 s each on 8 vCPUs (AMD EPYC).", "r²SCAN+rVV10 search for the saddle and its two sides, in VASP, with the learned potential PET-MAD choosing the steps, 6 runs (126 atoms): 1,899 to 6,379 s each on 16 vCPUs (AMD EPYC, Intel Xeon).", "r²SCAN+rVV10 relaxation of the products, in VASP, with the learned potential PET-MAD choosing the steps, 6 runs (126 atoms): 172 to 411 s each on 16 vCPUs (AMD EPYC, Intel Xeon).", "single points in r²SCAN+rVV10, then rev-vdW-DF2, then r²SCAN, then PBE0-D3(BJ), in VASP, 19 runs (4 to 126 atoms): 165 to 1,708 s each on 16 vCPUs (AMD EPYC, Intel Xeon).", "r²SCAN+rVV10 vibrations of the reacting atoms, by finite differences, in VASP, 20 runs (122 to 126 atoms): 580 to 2,462 s each on 16 vCPUs (AMD EPYC, Intel Xeon).", "r²SCAN+rVV10 single points with no spin, opposed spins and as a triplet, in VASP, 10 runs (126 atoms): 561 to 1,196 s each on 16 vCPUs (AMD EPYC, Intel Xeon).", "r²SCAN+rVV10 relaxation of the film once the gas is taken out, in VASP, with the learned potential PET-MAD choosing the steps, 5 runs (122 atoms): 253 to 796 s each on 16 vCPUs (AMD EPYC, Intel Xeon).", "r²SCAN+rVV10 relaxation and vibrations of the free gas, in VASP (4 atoms): 650 s on 16 vCPUs (Intel Xeon)."]}